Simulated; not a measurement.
{"formula": "Tl2InPaTe4", "space_group": "P2/m", "property": "plasma frequency and Fermi velocity", "method": {"name": "r²SCAN+rVV10", "program": "The DFT code and BoltzTraP2 26.3.1", "known_error": "In our tests on 28 metals, its plasma frequencies missed the measured ones by 13% in the median and were mostly too high, most of all in the magnets Fe and FeSn, at 1.7 and 2.6 times the measured."}, "notes": ["BoltzTraP2 interpolated the bands from 300 irreducible k-points. The sums over the Fermi surface are at 300 K, without spin–orbit coupling. The plasma frequency is Drude's, unscreened. All electrons are taken to have one mean free path λ, which isn't calculated. Correlations that make electrons heavier are left out.", "In reality an actinide's 5f bands are much changed by spin–orbit coupling and by correlation, which are left out, so these figures are only a rough guide wherever those bands reach the Fermi level.", "These are the figures of the magnetic order that is given, and can change much with that order.", "The remaining notes are on the crystal's structure and ground state.", "Few compounds of Pa have been made, so a missing competing phase is likelier than usual.", "A partly filled 5f shell has several states in r²SCAN, and a calculation can end in one that is up to 0.1 eV per atom above the lowest, with another gap and another ranking of the magnetic orders. In our tests, r²SCAN's volumes for metals with moments on uranium, plutonium or americium ran from 6% too small to 15% too large.", "The ground state's moments on protactinium are the spins alone, without the orbital moments that spin–orbit coupling brings. The real moments on protactinium, and their order, may be quite different, and in many such metals they vanish.", "DFT can miss strong correlation in the 5f bands of protactinium, so the real states at the Fermi level may be quite different.", "r²SCAN+rVV10 can give a metal moments that are too large, or that the real one lacks, and can choose the wrong order."], "caution": "The crystal's structure or ground state is in some doubt; see the notes after the results.", "values": {"plasma_frequency_eV": 1.76, "rms_fermi_velocity_1e5_m_per_s": 3.47, "resistivity_times_mean_free_path_1e-16_ohm_m2": 58.6, "lowest_plasma_frequency_eV": 0.9, "highest_plasma_frequency_eV": 2.52, "resistivity_times_mean_free_path_along_best_axis_1e-16_ohm_m2": 29.0, "resistivity_times_mean_free_path_along_worst_axis_1e-16_ohm_m2": 202}, "structure": {"cell": {"a": 7.972, "b": 4.304, "c": 8.344, "beta": 106.86}, "sites": [["Tl", "1a", 0, 0, 0], ["Tl", "1e", 0.5, 0.5, 0], ["In", "1f", 0, 0.5, 0.5], ["Pa", "1g", 0.5, 0, 0.5], ["Te", "2m", 0.2474, 0, 0.7144], ["Te", "2n", 0.2675, 0.5, 0.2805]], "relaxed_in": "r²SCAN+rVV10", "starting_structure": "a calculated one from the Alexandria database"}, "ground_state": {"method": "r²SCAN+rVV10", "program": "dft", "energy_above_hull_meV_per_atom": 49, "magnetic_order": "antiferromagnetic", "kind_of_order_is_decided_in_this_method": false}, "notes_on_the_results": {"notes": ["The plasma frequency is 2.52 eV along b, 1.48 at 17° from the normal to the bc plane and 0.90 at 17° from c, with a root mean square of 1.76. On their own k-mesh, these sums have 0.34 states per eV and atom at the Fermi level.", "The resistivity times λ is 29.0 × 10⁻¹⁶ Ω m² along b, 84.8 at 19° from the normal to the bc plane and 202 at 19° from c, with a harmonic mean of 58.6.", "The remaining notes are on the crystal's structure and ground state.", "The magnetic order is undecided, since the lowest states are too close to rank with confidence."]}, "run_times": {"this_property": ["r²SCAN+rVV10 single point with band energies, 5 runs (16 atoms, 168 k-points, spin-polarised): from 39 s (bands at 46 k-points) to 5.4 min (bands at 320 k-points) on 16 vCPUs, summing to 13 min.", "BoltzTraP2, band interpolation and Boltzmann transport, 3 runs (16 atoms, 8 bands): from 3 s (46 irreducible k-points) to 3 s (300 irreducible k-points) on 4 vCPUs (Intel Xeon), summing to 9 s.", "Together these used 3.5 vCPU-hours."]}}